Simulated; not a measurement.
{"fragment": "Ru(acac)3", "formula": "RuC15H21O6", "covered_by": "CO*, 9 in the cell, or 5.7 a nm²", "abbreviations": {"acac": "acetylacetonate, C5H7O2"}, "face": "Ru(0001)", "about": "Part of a network of reactions for the thermal atomic layer deposition of Ru on itself. The slab was cut from the crystal at rev-vdW-DF2's lattice (a = 2.711, c = 4.276 Å), and is 6.4 Å thick, with its lowest 50% of atoms held. In rev-vdW-DF2's tests of this slab with Cl, CO and an adatom, a finer k-mesh than the energies' moved an energy of adsorption by up to 0.01 eV (0.5%), a wider cell (where the site was the same) by 0.01 eV (0.6%), and more held layers by 0.07 eV (3.3%), where the percentages are of those energies' mean size.", "method": "Plane-wave PAW DFT in our DFT code. rev-vdW-DF2 made the structures and vibrations, from starts that learned potentials proposed, and r²SCAN+rVV10, optB88-vdW and RPBE are single points on those structures. optB88-vdW is close kin to rev-vdW-DF2, so their agreement shows little. RPBE has no dispersion, so it binds large fragments too weakly, to the slab and to each other. A star marks what is adsorbed. Energies are electronic, with no zero-point energy unless they say so. PET-MAD ran with D3 dispersion. The slab is Ru100, with its lowest 50 atoms held, in a cell of 1.59 nm² by 32.5 Å, with a dipole correction. Its k-mesh is 2×2 shifted for structures and 3×3 shifted for energies, which are extrapolated from a Gaussian smearing of 0.2 eV. Each energy had a search for lower electronic states. rev-vdW-DF2's also tested for a magnet, and the other methods have spin only where it found one. In a bond or a structure the slab's atoms are marked (s) and the layer's (l), and z is from the slab's highest atom under the layer alone. Atoms count as bonded within 1.22 times the sum of their covalent radii plus 0.1 Å, and hollows of different stacking aren't told apart. Wavenumbers are with the slab held still, so by the reduced mass the stretch of a bond to one of its atoms is too low, by up to about half where that atom is much the lighter. The layer is held still too, so the stretch of a heavy atom's bond to one of its light atoms can be several times too low. The layer's copies are spectators, and whatever the equation names is added to them. Every structure has that same count, which stay whole on the slab but are arranged anew, and its energy is taken against the layer alone, as its own search arranged it, which needn't be the lowest way. What is added can squeeze the spectators into the rest of a small cell, which can cost more than on a wide face at this coverage. Only a metal atom that is added, bare or in a complex, may bond to spectators, and not if one of its ligands is their like. Any other bond to one counts as another species, and so as another step. Whether such a layer would form, or last at a process's temperature, isn't tested here.", "the_layer_alone_in_rev-vdW-DF2": {"copies_by_their_bonds": {"C to 1 Ru": 8, "C to 3 Ru": 1}}, "known_errors": ["Against 9 binding energies of H, O and small molecules on Ru, Rh and Ir, derived from measurements, the mean absolute error was 0.33 eV (29% of the mean size) in rev-vdW-DF2, 0.49 (43%) in r²SCAN+rVV10, 0.33 (29%) in optB88-vdW and 0.29 (25%) in RPBE. In rev-vdW-DF2, all of them were too strong. RPBE's error is mostly that of NH₃ and two alkanes, which it binds too weakly or not at all. In rev-vdW-DF2, 7 differences between them of over 0.2 eV (0.61 on average) were 25% off, and 100% had the right sign. So rev-vdW-DF2 missed our pass mark (0.2 eV and 25%, with differences under 50% off and 85% right in sign). Trends between faces are barely tested. No measured case had a halogen, a precursor or a large ligand, or was on Mo or a compound.", "In all 26 whole reactions that were checked against tabulated enthalpies (of metal halides, carbonyls and RuO₄), all four methods put the way from the gaseous precursor to the film too far uphill, by a mean 1.6 to 1.9 eV a molecule (47% to 57% of the mean size). Their spread doesn't show this error, and how it's shared among the steps is unknown.", "That check is of clean faces. Among spectators only two values were checked, water's binding among O on Ru and CO's barrier to burning among O on Rh (with 0.44 of a layer, against the measured 0.5), and the mean absolute error was 0.18 eV (20% of the mean size) in rev-vdW-DF2, 0.33 (37%) in r²SCAN+rVV10, 0.18 (21%) in optB88-vdW and 0.27 (30%) in RPBE. These are too few for a pass.", "A lower arrangement may exist. A fragment that is no step's reactant has seldom had such a start.", "Of 161 random states and tops on covered faces, a search twice as long from another seed found one lower by over 0.1 eV for 29 (18%), by 1.12 eV at most, and only a higher one for 25. It found one for 1 of the 2 that had none.", "In 14 random cases with no spin in the narrower cells, VASP's r²SCAN+rVV10 gave the saddles' heights over their two ends within 0.008 eV of this program's on average (1.0% of their mean size), and 0.04 eV at worst."], "search": "The learned potential PET-MAD relaxed 56 starts, and then 48 changes to the lowest. The starts brought the free molecule down onto the layer or into a hole in it, or took its poses from the clean face, so a lower form may lie behind a barrier. Another learned potential relaxed the lowest again. DFT relaxed 6 of the proposed structures. The given state is from one that was taken from the path of a step.", "reaction": "Ru(acac)3(g) → Ru(acac)3*", "its_energy_eV": {"covered": {"rev-vdW-DF2": -3.05, "r²SCAN+rVV10": -3.67, "optB88-vdW": -2.99, "RPBE": 2.27, "range": "5.94 eV, 198% of their mean size (0.68 eV without RPBE)", "signs": "differ, but only by RPBE's"}, "clean": {"rev-vdW-DF2": -3.3, "r²SCAN+rVV10": -3.88, "optB88-vdW": -3.23, "RPBE": 1.01}}, "rise_from_the_clean_face_eV": {"rev-vdW-DF2": 0.24, "r²SCAN+rVV10": 0.22, "optB88-vdW": 0.24, "RPBE": 1.26, "range": "1.04 eV, 212% of their mean size (0.02 eV without RPBE)", "signs": "agree"}, "in_rev-vdW-DF2": {"bonded": "H to 1 Ru; O to 1 Ru (×3); C to 1 Ru (×3)", "bonded_on_the_clean_face": "Ru to 1 Ru; C to 1 Ru (×5); O to 1 Ru (×3)", "bonds_to_the_slab_Å": {"H26–Ru(s)": [1.95], "O29–Ru(s)": [2.19], "C34–Ru(s)": [2.19], "O35–Ru(s)": [2.17], "C36–Ru(s)": [2.27], "C38–Ru(s)": [2.23], "O43–Ru(s)": [2.09]}, "own_bonds_Å": {"C2–C6": 1.5, "Ru1–O7": 1.98, "C6–O7": 1.29, "C6–C8": 1.4, "C8–C10": 1.4, "C10–C11": 1.5, "Ru1–O15": 2.0, "C10–O15": 1.29, "C16–C20": 1.5, "Ru1–O21": 1.99, "C20–O21": 1.28, "C20–C22": 1.41, "C22–C24": 1.39, "C24–C25": 1.48, "C25–H26": 1.15, "Ru1–O29": 2.07, "C24–O29": 1.33, "C30–C34": 1.51, "Ru1–O35": 2.04, "C34–O35": 1.4, "C34–C36": 1.44, "C36–C38": 1.47, "C38–C39": 1.51, "Ru1–O43": 2.07, "C38–O43": 1.42}, "bader_charge_e": -0.41, "bader_charges_e": {"Ru1": 1.56, "C2": 0.02, "C6": 0.73, "O7": -1.06, "C8": -0.05, "C10": 0.71, "C11": 0.02, "O15": -1.06, "C16": 0.03, "C20": 0.76, "O21": -1.05, "C22": -0.01, "C24": 0.63, "C25": -0.06, "O29": -1.08, "C30": 0.03, "C34": 0.4, "O35": -1.0, "C36": -0.11, "C38": 0.36, "C39": 0.02, "O43": -1.0}, "work_function_eV": {"the_layer_alone": 6.2, "with_it": 4.58}, "moment_of_the_cell_μB": 0.81, "wavenumbers_cm-1": "52 53 63 69 73 83 89 96 99 101 113 117 146 173 179 183 185 199 207 216 229 232 246 253 257 265 269 287 293 308 321 336 341 379 384 399 424 430 450 460 461 471 501 509 536 545 575 599 617 635 646 651 667 678 775 780 785 798 877 902 916 917 929 940 941 973 982 992 1003 1007 1012 1013 1016 1021 1023 1032 1122 1168 1178 1184 1217 1234 1257 1265 1326 1344 1348 1349 1351 1353 1364 1368 1375 1389 1404 1413 1415 1417 1420 1421 1422 1426 1439 1448 1464 1502 1512 1535 2323 2802 2929 2937 2953 2956 2957 2989 3000 3004 3007 3012 3018 3039 3044 3047 3055 3055 3058 3100 3112", "to_the_nearest_spectators_Å": ["H27–O(l) 2.25", "H28–O(l) 2.51", "H42–O(l) 2.60"], "structure_Å": "Ru1 0.00 0.00 3.19; C2 -3.21 1.00 5.82; H3 -3.56 0.60 6.78; H4 -2.95 2.07 5.93; H5 -4.03 0.95 5.08; C6 -2.03 0.25 5.29; O7 -1.53 0.75 4.21; C8 -1.54 -0.90 5.94; H9 -2.05 -1.19 6.86; C10 -0.50 -1.72 5.50; C11 -0.10 -2.94 6.29; H12 -0.73 -3.07 7.18; H13 0.95 -2.84 6.60; H14 -0.18 -3.84 5.66; O15 0.17 -1.57 4.40; C16 2.50 2.60 5.48; H17 2.29 2.22 6.49; H18 2.58 3.70 5.51; H19 3.46 2.18 5.16; C20 1.43 2.15 4.53; O21 1.31 0.88 4.40; C22 0.58 3.08 3.91; H23 0.60 4.10 4.29; C24 -0.29 2.85 2.85; C25 -1.30 3.89 2.51; H26 -0.92 4.53 1.63; H27 -2.28 3.41 2.33; H28 -1.41 4.65 3.29; O29 -0.28 1.75 2.12; C30 -1.97 -3.27 2.66; H31 -1.75 -4.35 2.66; H32 -2.10 -2.93 3.71; H33 -2.97 -3.13 2.19; C34 -0.90 -2.47 1.99; O35 -1.22 -1.10 1.99; C36 0.46 -2.95 2.03; H37 0.58 -3.95 2.45; C38 1.70 -2.15 2.00; C39 2.77 -2.46 3.02; H40 2.42 -2.11 4.01; H41 3.70 -1.94 2.78; H42 2.97 -3.54 3.08; O43 1.43 -0.76 1.91; Ru(s) -1.68 4.10 -0.11; Ru(s) -0.37 1.78 -0.07; Ru(s) -0.38 -2.98 -0.07; Ru(s) -1.69 -0.60 -0.07; Ru(s) 2.31 -2.84 -0.03; Ru(s) 1.05 -0.55 -0.14; O(l) -4.30 2.46 2.55; O(l) -1.54 7.04 2.54; O(l) 2.35 -6.02 2.65"}, "run_times": ["a search for a fragment's layers with the learned potential PET-MAD (162 atoms): 6,387 s on 16 vCPUs (Intel Xeon).", "anneals by molecular dynamics, and relaxations with a learned potential, and not DFT (118 atoms): 121 s on one shared H100.", "relaxations with a learned potential, and not DFT, 2 runs (118 to 161 atoms): 3 s each on one shared H100.", "rev-vdW-DF2 relaxation of a slab in our DFT code, 10 runs (118 to 161 atoms): 277 to 2,834 s each on 16 vCPUs (AMD EPYC, Intel Xeon).", "rev-vdW-DF2 single point on a slab in our DFT code, with a search for lower electronic states, 2 runs (118 atoms): 72 to 1,641 s each on 16 vCPUs (AMD EPYC, Intel Xeon).", "a search for a fragment's poses with the learned potential PET-MAD (143 atoms): 813 s on 16 vCPUs (AMD EPYC).", "a search for a fragment's poses among spectators with the learned potential PET-MAD (161 atoms): 935 s on 16 vCPUs (Intel Xeon).", "a run of our DFT code that needed more memory (118 atoms): 440 s on 16 vCPUs (Intel Xeon).", "rev-vdW-DF2 single point on a slab in our DFT code, with a search for lower electronic states, 2 runs (118 to 161 atoms): 524 to 1,567 s each on 32 vCPUs (AMD EPYC, Intel Xeon).", "r²SCAN+rVV10 single point on a slab in our DFT code, with a search for lower electronic states (118 atoms): 1,142 s on 16 vCPUs (Intel Xeon).", "optB88-vdW single point on a slab in our DFT code, with a search for lower electronic states (118 atoms): 137 s on 16 vCPUs (AMD EPYC).", "RPBE single point on a slab in our DFT code, with a search for lower electronic states (118 atoms): 231 s on 16 vCPUs (Intel Xeon).", "rev-vdW-DF2 force constants of an adsorbate by finite differences in our DFT code, 8 runs (161 atoms): 2,696 to 12,632 s each on 16 vCPUs (AMD EPYC, Intel Xeon).", "r²SCAN+rVV10 single point on a slab in our DFT code, with a search for lower electronic states (161 atoms): 1,474 s on 32 vCPUs (AMD EPYC).", "optB88-vdW single point on a slab in our DFT code, with a search for lower electronic states (161 atoms): 1,797 s on 32 vCPUs (Intel Xeon).", "RPBE single point on a slab in our DFT code, with a search for lower electronic states (161 atoms): 1,418 s on 32 vCPUs (Intel Xeon)."]}